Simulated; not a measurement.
{"formula": "FeS2", "space_group": "Pa-3", "property": "relaxed structure and ground state", "method": {"name": "OFR2", "program": "VASP 6.6.1", "in_general": "The crystal is relaxed with density functional theory in VASP, a plane-wave PAW code, using OFR2, a meta-GGA functional that takes the density's Laplacian in place of the orbitals' kinetic energy, with spin. DFT starts from a learned potential's guess (PET-MAD or PET-OMat) where that lies near the starting structure, and from the starting structure too where the guess goes far. A few collinear magnetic orders are tried wherever a moment survives, and the relaxation keeps the starting symmetry unless such an order lowers it. All this is at 0 K, for perfectly ordered crystals, without zero-point energy, spin–orbit coupling, a Hubbard U or long-range dispersion forces. VASP gives the energies, forces and stresses, and our own optimiser moves the atoms and the cell, with the stress corrected for the finite cutoff. In our tests 14 of 17 magnets with up to four atoms gave a result, for 4 to 38 core-hours each, and most larger ones hadn't after three hours on 16 CPUs. Its stress missed its energy's slope by enough to move the volumes of elemental H, Mn and Fe by 4 to 5%, and its forces on Zr were noisy by up to 0.08 eV/Å. Two elements that it doesn't take here converged in it to energies that seem too low by over 0.1 eV per atom, and a compound could do the same.", "caveats": ["In our tests this functional took one or more elements, which it isn't run on, to energies that seem too low by over 0.1 eV per atom. A compound could do the same."]}, "values": {"volume_Å3_per_atom": 12.98, "density_g_per_cm3": 5.12, "formation_energy_eV_per_atom": -0.625, "band_gap_eV": 0.53, "least_direct_gap_eV": 0.61, "magnetic_order": "none"}, "structure": {"cell": {"a": 5.38}, "sites": [["Fe", "4a", 0, 0, 0], ["S", "8c", 0.3829, 0.3829, 0.3829]], "relaxed_in": "OFR2", "starting_structure": "a measured one from the Crystallography Open Database", "before_relaxation": {"space_group": "Pa-3", "cell": {"a": 5.418}, "sites": [["Fe", "4a", 0, 0, 0], ["S", "8c", 0.3848, 0.3848, 0.3848]]}}, "measured": ["Measured at 295 K: a = 5.418 Å (Zuñiga-Puelles et al., Dalton Transactions, 2019; COD 7700358). The relaxed volume is 2.1% smaller. In the measured cell, the relaxed fractional coordinates put every atom within 0.02 Å of its measured place."], "notes_on_the_results": {"notes": ["Relaxed FeS₂: space group Pa-3, 12 atoms in the primitive cell, 12.98 Å³ per atom, 5.12 g/cm³", "Neighbours: Fe has 6 S at 2.24 Å [FeS₆ octahedron, angles 85 to 95°]. S has 1 S at 2.18 Å and 3 Fe at 2.24 Å. The shortest Fe–Fe distance is 3.80 Å.", "Formation energy: −0.625 eV per atom, from ferromagnetic bcc Fe (space group Im-3m) and orthorhombic S₈ (space group Fddd).", "Magnetism: no moments. No lower state came from starting with parallel or opposed spins.", "Band gap (OFR2): 0.53 eV, indirect, from a point near k = (0.45, 0, 0) to Γ. The least direct gap is 0.61 eV, at Γ. Here k is in the reciprocal axes of the conventional cell."]}, "run_times": {"this_calculation": ["VASP, OFR2 single point, 5 runs (12 atoms): from 49 s (54 k-points, light settings) to 3.8 min (128 k-points, spin-polarised, light settings) on 4 vCPUs, summing to 9.8 min.", "VASP, OFR2 single point, 4 runs (spin-polarised, light settings): from 3.2 min (12 atoms, 128 k-points) to 9.2 min (24 atoms, 64 k-points) on 16 vCPUs (AMD EPYC), summing to 29 min.", "The learned potential PET-OMat, finite-difference Hessian to precondition DFT's relaxation (12 atoms): 9 s on 4 vCPUs (AMD EPYC).", "VASP, OFR2 relaxation (12 atoms, 54 k-points, 3 steps): 2.8 min on 4 vCPUs (Intel Xeon).", "VASP, OFR2 single point with band energies (12 atoms, 128 k-points, bands at 78 k-points): 5.2 min on 16 vCPUs (Intel Xeon).", "Together these used 9.9 vCPU-hours."]}}